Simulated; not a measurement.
{"formula": "CaMnPtGe2", "space_group": "I-4m2", "property": "Bader charges", "method": {"name": "r²SCAN, with Bader's analysis of the density", "program": "our DFT code", "known_error": "In our tests on over 100 crystals, our DFT code's and VASP's mean charges of an element differed by 0.01 e in the median, and by about 0.3 e at most, in perchlorates, where our DFT code's match a calculation with all the electrons."}, "notes": ["A Bader charge is not an oxidation state: in a salt it's usually smaller, and in an alloy it also counts how the atoms share the space.", "Our own script averages the atoms' charges, and gives any maximum of the density on a bond between two like atoms of a non-metal or metalloid to those atoms.", "Electrons between the atoms, as in an electride, count as an atom's unless the density has a maximum there.", "The values leave out spin–orbit coupling.", "The remaining notes are on the crystal's structure and ground state.", "r²SCAN can give a metal moments that are too large, or that the real one lacks, and can choose the wrong order."], "caution": "The crystal's structure or ground state is in some doubt; see the notes after the results.", "values": {"mean_charges_e": {"Ca": 1.41, "Mn": 0.7, "Pt": -1.15, "Ge": -0.48}, "mean_basin_volumes_Å3": {"Ca": 13.5, "Mn": 13.1, "Pt": 24.2, "Ge": 20.6}}, "structure": {"cell": {"a": 4.117, "c": 10.857}, "sites": [["Ca", "2a", 0, 0, 0], ["Mn", "2c", 0, 0.5, 0.25], ["Pt", "2d", 0, 0.5, 0.75], ["Ge", "4e", 0, 0, 0.3855]], "relaxed_in": "r²SCAN", "starting_structure": "a calculated one from the Alexandria database"}, "ground_state": {"method": "r²SCAN", "program": "our DFT code", "energy_above_hull_meV_per_atom": 0, "magnetic_order": "antiferromagnetic"}, "notes_on_the_results": {"notes": ["The remaining notes are on the crystal's structure and ground state.", "In its magnetic order, a distortion strains the crystal by up to 0.4%, which is averaged out in the structure that is given."]}, "run_times": {"this_property": ["Our DFT code, r²SCAN single point with Bader charges (10 atoms, 525 k-points, spin-polarised): 48 s on 16 vCPUs (AMD EPYC)."]}}